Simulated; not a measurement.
{"formula": "SrMnAsF", "space_group": "P4/nmm", "property": "refractive index and optical absorption", "method": {"name": "r²SCAN by independent particles, moved to HSE06's gap, without excitons, local fields, phonons or spin–orbit coupling", "program": "dft", "known_error": "We have no test on magnets, and in our tests on 54 other crystals with direct gaps over 1.2 eV, it missed the refractive index measured below the gap by 3% on average."}, "notes": ["In a magnet one shift for all transitions is crude, and those within an ion's own shell, which colour many such crystals, are missing.", "The onsets share the error of HSE06's gap. In our tests on 44 magnetic insulators of 3d metals, HSE06 missed the measured gap, mostly an edge of absorption, by 0.7 eV on average, and was usually too wide.", "The remaining notes are on the crystal's structure and ground state.", "r²SCAN can choose the wrong magnetic order, or give one to a crystal that really has none."], "caution": "Some of these results are doubtful; see the notes after them.", "structure": {"origin_choice": 2, "cell": {"a": 4.129, "c": 9.104}, "sites": [["Sr", "2c", 0.25, 0.25, 0.3485], ["Mn", "2a", 0.75, 0.25, 0], ["As", "2c", 0.25, 0.25, 0.835], ["F", "2b", 0.75, 0.25, 0.5]], "relaxed_in": "r²SCAN", "starting_structure": "a calculated one from the Open Quantum Materials Database"}, "values": {"refractive_index_at_long_wavelengths": 2.62, "electronic_permittivity": 6.85, "refractive_index_at_589_nm": 3.0, "refractive_index_at_589_nm_by_polarisation": {"across c": 3.17, "along c": 2.63}, "birefringence_at_long_wavelengths": 0.33, "birefringence_at_589_nm": 0.544, "abbe_number": null, "onset_of_direct_absorption_at_1_per_μm_eV": 1.88, "onset_above_band_gap_eV": 0.03, "onset_of_direct_absorption_at_10_per_μm_eV": 2.64, "direct_absorption_at_589_nm_per_μm": 6.7, "efficiency_of_an_ideal_solar_cell_0.5_μm_thick_by_direct_absorption_percent": 24.6}, "ground_state": {"method": "r²SCAN", "program": "dft", "energy_above_hull_meV_per_atom": 0, "magnetic_order": "antiferromagnetic"}, "notes_on_the_results": {"notes": ["Every transition is moved up by 0.54 eV, which makes the least direct gap 1.88 eV, as in HSE06. The band gap in HSE06 is 1.85 eV, and without phonons nothing is absorbed between the two.", "The transition across r²SCAN's least direct gap, at Γ, is allowed: its Kane energy 2|p|²/m is 2.25 eV, as a mean over polarisations (3.4 across c and 0.00 along c). That is summed over the 2 transitions within about 0.03 eV of the lowest.", "Some polarisation reaches 1 per μm at 1.88 eV, and at 2.47 eV all of them do, a spread of 0.59 eV. By axis, it is first reached at 1.88 eV across c and 2.47 eV along c.", "Up to 9 eV, the mean ε₂, smoothed, has peaks of 8.6 at 4.0 eV, 7.1 at 5.2 eV and 8.1 at 6.4 eV.", "Light of 589 nm lies above the direct gap, so the index there is the real part of a complex one, which we haven't tested and which can change fast with the wavelength. The mean index rises by 0.1560 from 656 to 486 nm, for an Abbe number of 12.8, which doesn't count, since the crystal absorbs at or near those wavelengths.", "Sunlight (AM1.5G) offers 18.1 mA/cm² above the band gap of 1.85 eV, of which a film 500 nm thick on a mirror, with no reflection at its front, absorbs 17.2. With only the radiative loss of a perfect absorber with that gap, a film's efficiency would be 24.6%.", "The remaining notes are on the crystal's structure and ground state.", "Without a U, the gap in r²SCAN of a compound with moments on an open d shell can be several times too narrow."]}, "run_times": {"this_property": ["HSE06 single point with band energies (8 atoms, 75 k-points, bands at 3 k-points, spin-polarised): 45 s on 16 vCPUs (AMD EPYC).", "r²SCAN single point with independent-particle optics, 2 runs (8 atoms, 256 k-points, spin-polarised): 50 s (1 k-point for the optics, 32 empty bands) and 6.2 min (51 empty bands) on 4 vCPUs (AMD EPYC).", "Together these used 40 vCPU-minutes."]}}